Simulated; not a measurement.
{"formula": "Sc2Mg2Ag2AuIn", "space_group": "P-4m2", "property": "relaxed structure and formation energy", "method": {"name": "r²SCAN", "program": "dft", "known_error": "On alloys and other crystals with few anions or none in our tests, it missed measured formation enthalpies by 0.05 eV per atom and volumes by 1.5% on average. Its competing phases and elements may have used any of our builds. Put on one zero, their energies agreed within 0.13 meV per atom in nine of ten, but about one magnetic run in fifty ended in another state."}, "notes": ["A learned potential took the relaxation's first steps, and DFT finished it. No distortion of lower symmetry was looked for, except any that an order of spins or orbitals brings, so the crystal may be unstable against one.", "The values with spin–orbit coupling rest on a further run, with no atom moved. All the others leave it out.", "The hull is built from a list of measured and predicted phases of these elements, in the same method. Most of those were relaxed by a learned potential and then loosely by DFT, which in a few left the potential's cell as it was.", "In our tests the cohesive energies of 22 transition metals missed by 0.4 eV per atom on average, and a compound carries its elements' errors in proportion.", "The states at the Fermi level are averaged over about 0.1 eV.", "A label such as Ag1 counts that element's sites, in the structure's order.", "Our list of phases has no other structure of this formula, so none was compared."], "structure": {"cell": {"a": 4.77, "c": 6.831}, "sites": [["Sc", "2g", 0, 0.5, 0.2358], ["Mg", "2g", 0, 0.5, 0.7606], ["Ag", "1a", 0, 0, 0], ["Ag", "1c", 0.5, 0.5, 0.5], ["Au", "1b", 0.5, 0.5, 0], ["In", "1d", 0, 0, 0.5]], "relaxed_in": "r²SCAN", "before_relaxation": {"source": "a calculated one from the Open Quantum Materials Database", "space_group": "P-4m2", "cell": {"a": 4.785, "c": 6.876}, "sites": [["Sc", "2g", 0, 0.5, 0.2369], ["Mg", "2g", 0, 0.5, 0.7614], ["Ag", "1a", 0, 0, 0], ["Ag", "1c", 0.5, 0.5, 0.5], ["Au", "1b", 0.5, 0.5, 0], ["In", "1d", 0, 0, 0.5]]}}, "values": {"formation_energy_eV_per_atom": -0.448, "energy_above_hull_meV_per_atom": 23, "cohesive_energy_eV_per_atom": 3.33, "band_gap_eV": 0.0, "states_at_fermi_level_per_eV_per_atom": 0.47, "unenhanced_sommerfeld_coefficient_mJ_per_K2_per_mol_of_atoms": 1.1, "density_g_per_cm3": 7.12, "volume_Å3_per_atom": 19.42, "magnetic_order": "none", "formation_energy_with_spin_orbit_eV_per_atom": -0.457, "band_gap_with_spin_orbit_eV": 0.0, "states_at_fermi_level_with_spin_orbit_per_eV_per_atom": 0.46, "dimensions_of_bonding": 3, "is_polar": false, "nearest_neighbours_Å": {"Sc–Ag": 2.88, "Sc–Au": 2.88, "Mg–Ag": 2.89, "Mg–In": 2.98}, "neighbours": {"Sc": "4 Ag (2 at 2.88 and 2 at 2.99 Å), 2 Au at 2.88 Å, 2 In at 2.99 Å and 5 Mg (1 at 3.25 and 4 at 3.37 Å)", "Mg": "4 Ag (2 at 2.89 and 2 at 2.98 Å), 2 Au at 2.89 Å, 2 In at 2.98 Å and 5 Sc (1 at 3.25 and 4 at 3.37 Å)", "Ag1": "4 Sc at 2.88 Å, 4 Mg at 2.89 Å, 4 Au at 3.37 Å and 2 In at 3.42 Å", "Ag2": "4 Mg at 2.98 Å, 4 Sc at 2.99 Å, 4 In at 3.37 Å and 2 Au at 3.42 Å", "Au": "4 Sc at 2.88 Å, 4 Mg at 2.89 Å and 6 Ag (4 at 3.37 and 2 at 3.42 Å)", "In": "4 Mg at 2.98 Å, 4 Sc at 2.99 Å and 6 Ag (4 at 3.37 and 2 at 3.42 Å)"}, "lowest_mixture_of_other_formulas": [{"formula": "MgAg", "space_group": "Pm-3m", "share_of_atoms": 0.375, "formation_energy_eV_per_atom": -0.211, "structure_is_from": "the Materials Project"}, {"formula": "Sc5Au2In4", "space_group": "Pbam", "share_of_atoms": 0.344, "formation_energy_eV_per_atom": -0.695, "structure_is_by_analogy": true}, {"formula": "ScMgAu", "space_group": "Pnma", "share_of_atoms": 0.188, "formation_energy_eV_per_atom": -0.667, "structure_is_from": "OQMD"}, {"formula": "ScAg2", "space_group": "I4/mmm", "share_of_atoms": 0.094, "formation_energy_eV_per_atom": -0.292, "structure_is_from": "the Materials Project"}], "energy_above_that_mixture_meV_per_atom": 23}, "notes_on_the_results": {"notes": ["The formation energy is relative to hcp Sc (ferromagnetic in r²SCAN, unlike the real metal; the moments lower that metal by about 40 meV per Sc atom), hcp Mg, fcc Ag, fcc Au and tetragonal In.", "No lower state came from starting with parallel or opposed spins."]}, "run_times": {"relaxation_and_ground_state": ["The learned potential PET-MAD, first guess at the structure, which DFT may not use (8 atoms): 13 s on 4 vCPUs (AMD EPYC).", "r²SCAN single point, 10 runs: from 12 s (8 atoms, 64 k-points, spin-polarised) to 41 s (16 atoms, 128 k-points, spin-polarised, light settings) on 4 vCPUs (AMD EPYC), summing to 3.4 min.", "r²SCAN single point, 2 runs (16 atoms, spin-polarised, light settings): 14 s (128 k-points) and 18 s (108 k-points) on 16 vCPUs (AMD EPYC).", "r²SCAN relaxation (8 atoms, 256 k-points, 4 steps): 20 s on 4 vCPUs (AMD EPYC).", "r²SCAN single point with band energies (8 atoms, 256 k-points, bands at 157 k-points): 27 s on 4 vCPUs (AMD EPYC).", "r²SCAN single point with density of states (8 atoms, 108 k-points, 864-point k-mesh for the density of states): 20 s on 4 vCPUs (AMD EPYC).", "r²SCAN+SOC single point with density of states (8 atoms, 108 k-points, 864-point k-mesh for the density of states): 21 s on 16 vCPUs (AMD EPYC).", "Together these used 33 vCPU-minutes."]}}